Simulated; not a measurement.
{"formula": "NaLa2(CO3)3F", "space_group": "P-6m2", "property": "electronic permittivity and Born charges", "method": {"name": "HSE06 perturbation theory, with the ions held, on the structure from r²SCAN", "program": "dft", "known_error": "In our tests of HSE06 on 19 crystals without moments, the electronic permittivity was typically 2% from the measured one, and at worst 35% too low."}, "notes": ["The indices and the reflectance, at normal incidence, hold well below the gap and above the vibrations, and the polarisability is by Clausius and Mossotti's relation. A single permittivity is a mean over directions, and the single index and the reflectance follow from the mean electronic permittivity. The principal indices are listed lowest first, and the birefringence is their spread.", "Tensors have x along a and y in the plane of a and b, and a Born tensor is that of the atom at its site's listed position, with a row for each direction of the field. An element's sites are numbered in the structure's order.", "The structure's stability wasn't tested in HSE06.", "The remaining notes are on the crystal's structure and ground state.", "The gap in r²SCAN is typically 20 to 30% too narrow, by our tests."], "values": {"electronic_permittivity": 2.85, "refractive_index": 1.69, "principal_refractive_indices": [1.571, 1.742, 1.742], "birefringence": 0.171, "reflectance_below_the_gap": 0.065, "electronic_polarisability_Å3_per_formula_unit": 17.7, "electronic_permittivity_tensor": [[3.03, 0, 0], [0, 3.03, 0], [0, 0, 2.47]], "born_charges_e": [{"site": "Na", "mean": 1.22, "tensor": [[1.2, 0, 0], [0, 1.2, 0], [0, 0, 1.25]]}, {"site": "La", "mean": 4.16, "tensor": [[4.21, 0, 0], [0, 4.21, 0], [0, 0, 4.06]]}, {"site": "C1", "mean": 2.75, "tensor": [[4.0, 0, 0], [0, 4.0, 0], [0, 0, 0.25]]}, {"site": "C2", "mean": 2.04, "tensor": [[2.86, 0, 0], [0, 2.86, 0], [0, 0, 0.41]]}, {"site": "O1", "mean": -1.87, "tensor": [[-2.77, 0.99, 0], [0.99, -1.62, 0], [0, 0, -1.21]]}, {"site": "O2", "mean": -1.56, "tensor": [[-2.08, 0.17, -0.08], [0.17, -1.88, 0.05], [0.01, 0, -0.7]]}, {"site": "F", "mean": -1.42, "tensor": [[-0.84, 0, 0], [0, -0.84, 0], [0, 0, -2.58]]}]}, "structure": {"cell": {"a": 5.099, "c": 8.657}, "sites": [["Na", "1a", 0, 0, 0], ["La", "2h", "1/3", "2/3", 0.2749], ["C", "1b", 0, 0, 0.5], ["C", "2i", "2/3", "1/3", 0.1938], ["O", "3k", 0.1456, 0.8544, 0.5], ["O", "6n", 0.8119, 0.1881, 0.1964], ["F", "1c", "1/3", "2/3", 0]], "relaxed_in": "r²SCAN", "starting_structure": "a calculated one from the Open Quantum Materials Database"}, "ground_state": {"method": "r²SCAN", "program": "dft", "energy_above_hull_meV_per_atom": 0, "magnetic_order": "none"}, "run_times": {"this_property": ["HSE06 single point (16 atoms, 18 k-points): 25 s on 16 vCPUs (Intel Xeon).", "HSE06 DFPT permittivity and Born charges with their ground state (16 atoms, 18 k-points): 67 s on 16 vCPUs (Intel Xeon).", "Together these used 25 vCPU-minutes."]}}